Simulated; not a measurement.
{"material": "amorphous Si₇₀B₃₀ oxynitride with 31% N", "nominal_atomic_percent": {"B": 11.53, "N": 19.08, "O": 42.48, "Si": 26.91}, "how_its_cells_were_made": "The learned potential PET-MAD-S 1.6 cooled 6 melts of about 102 atoms (starting temperature 4100 to 4500 K) at 110 to 120 K/ps, with its pressure corrected to DFT's, to 45% of their starting temperature, and then to 300 K in a few ps. VASP, in r²SCAN+rVV10 without spin, then relaxed each glass's atoms and volume at 0 K. Springs kept the hot anions from pairing. So fast a quench leaves more disorder than a real glass has, and the composition may really crystallise or unmix.", "caution": "Some of these results are doubtful; see the notes after them.", "cell": "Number 1 of 6. One cell's values scatter about the glass's.", "atoms_in_the_cell": {"B": 11, "N": 19, "O": 42, "Si": 27}, "structure": {"method": "A learned potential's quench, last relaxed in r²SCAN+rVV10 by our DFT code.", "cubic_cell_side_angstrom": 10.928, "positions_angstrom": {"B": [[6.06, 8.04, 9.85], [7.58, 9.59, 10.7], [9.43, 2.49, 0.99], [1.02, 5.0, 1.17], [5.72, 1.07, 7.86], [3.2, 10.28, 10.19], [3.21, 5.54, 2.09], [2.42, 9.94, 8.01], [0.36, 6.17, 8.26], [2.04, 0.85, 1.26], [3.48, 8.83, 5.92]], "N": [[9.11, 0.23, 6.14], [8.23, 4.66, 6.01], [4.9, 1.98, 8.21], [2.78, 9.54, 6.89], [2.12, 10.37, 9.29], [8.06, 2.11, 1.24], [1.46, 3.83, 0.53], [1.17, 1.22, 0.07], [6.15, 6.22, 7.05], [2.99, 1.85, 1.81], [4.09, 10.2, 0.17], [6.62, 0.14, 7.4], [3.19, 7.49, 5.56], [6.39, 8.87, 0.13], [6.89, 10.16, 4.75], [8.42, 10.19, 0.85], [5.56, 2.84, 2.59], [1.92, 5.57, 4.72], [9.73, 2.82, 7.45]], "O": [[6.81, 4.62, 1.54], [10.3, 0.45, 8.87], [10.78, 5.6, 0.82], [7.3, 2.05, 5.48], [4.56, 0.68, 3.9], [7.91, 3.72, 3.56], [9.52, 7.77, 0.43], [8.77, 0.54, 3.28], [1.93, 10.49, 1.8], [1.51, 6.39, 7.56], [4.5, 9.42, 5.25], [7.99, 9.7, 9.39], [5.98, 5.13, 4.4], [10.3, 5.35, 7.78], [10.37, 2.26, 2.03], [0.63, 1.22, 6.93], [6.03, 2.66, 10.61], [6.24, 0.26, 1.65], [3.36, 3.05, 4.26], [7.37, 7.2, 4.82], [10.84, 9.77, 10.67], [5.07, 9.29, 2.68], [3.81, 6.43, 2.91], [6.34, 6.74, 9.78], [1.24, 7.91, 0.8], [10.62, 9.34, 2.3], [7.8, 8.77, 6.91], [1.92, 8.26, 3.33], [5.21, 4.59, 9.06], [9.94, 2.88, 10.72], [7.84, 4.76, 8.7], [9.82, 2.67, 4.66], [1.04, 3.07, 8.88], [1.35, 3.44, 6.09], [0.26, 6.84, 9.46], [3.54, 2.92, 10.25], [9.27, 8.97, 4.65], [1.84, 5.64, 2.05], [0.05, 0.42, 4.11], [5.71, 8.77, 8.7], [3.84, 4.55, 1.41], [3.43, 4.78, 6.5]], "Si": [[0.58, 0.03, 9.9], [7.82, 0.53, 1.78], [2.51, 6.14, 6.32], [8.34, 3.29, 5.04], [9.81, 9.29, 0.89], [6.87, 5.82, 5.66], [9.68, 10.51, 4.64], [7.74, 8.67, 5.27], [0.58, 2.82, 7.32], [0.64, 2.79, 10.44], [6.38, 5.6, 8.54], [0.0, 7.04, 0.1], [8.96, 4.41, 7.57], [2.59, 4.08, 5.25], [4.94, 3.07, 9.46], [4.13, 2.06, 3.16], [6.57, 3.03, 1.13], [7.0, 9.52, 8.09], [10.1, 1.66, 3.47], [3.04, 3.27, 0.79], [2.67, 6.96, 4.0], [1.29, 9.0, 2.05], [5.25, 10.15, 4.07], [5.39, 9.82, 1.16], [7.4, 0.48, 5.88], [9.99, 1.08, 7.37], [6.44, 4.25, 3.13]]}}, "density": {"method": "The volume that VASP's r²SCAN+rVV10 gave after the learned potential's quench.", "known_error": "It was 4% from the measured density (root mean square) in 45 oxide glasses and dense films.", "g_per_cm3": 2.31}, "thermal_conductivity": {"method": "Calculated by the harmonic theory of Allen and Feldman, in r²SCAN+rVV10 without spin, by our plane-wave PAW DFT code. That relaxed the cell's atoms again at its volume, to 0.003 eV/Å, and found its force constants by perturbation theory, at 500 eV and Γ. They were interpolated to 4×4×4 wavevectors, with the long-ranged forces of the Born charges. A mode's diffusivity sums its couplings to the others by the heat flux, and we gave that sum's delta function a Gaussian's standard deviation of 1.8 meV, which is four spacings of the lower half of the modes. The modes have Bose–Einstein statistics, and the structure is frozen at every temperature. Anharmonicity, the long free paths of sound waves, any electrons' heat and a film's interfaces are left out.", "known_error": "It usually reads low, and it failed its check on films. For about 55 bulk oxide glasses at room temperature, it gave a median 0.8 of the measured value, and 0.65 to 1.1 for eight in ten. About a quarter of those were measured as diffusivities, which we multiplied by our own heat capacities. For 19 oxide and nitride films the median was 0.8 too, but that range was 0.5 to 1.6, and it predicted the changes between one laboratory's films no better than assuming none. In–Zn and In–Ga–Zn oxides read 0.45 to 0.75, and no oxide of Hf or Zr could be checked. Other temperatures are nearly unchecked, and the cold values can be much lower still, as Si₃N₄'s was at 100 K.", "cautions": ["Some of these results are doubtful; see the notes after them."], "at_300_k_w_per_m_k": 0.845, "along_x_y_and_z_at_300_k_w_per_m_k": [0.67, 0.886, 0.979], "by_temperature_w_per_m_k": {"100 K": 0.389, "150 K": 0.557, "200 K": 0.681, "250 K": 0.774, "300 K": 0.845, "400 K": 0.944, "500 K": 1.01, "600 K": 1.05}, "notes_on_the_results": {"cautions": ["In this cell, some interpolated modes away from Γ are imaginary, and are left out."]}}, "dielectric_response": {"method": "Perturbation theory in r²SCAN+rVV10 by our DFT code, on a shifted 2×2×2 mesh, with the ions' part from the harmonic modes at Γ. One soft mode can dominate that part in a cell.", "known_error": "These weren't themselves checked against measurements. In 356 oxide cells both constants were a median 2% above those of a method in VASP, whose static constant erred by about 25% against measured oxides. That one was 1.6 to 1.8 times too high for five of nine films with much La or Zr, and only 0.4 to 0.6 of the four highest measured constants, those of Nb₂O₅, SrTa₂O₆, LaLuO₃ and a bismuth borate.", "electronic_dielectric_constant": 2.6, "static_dielectric_constant": 4.72, "mean_born_charges_e": {"B": 2.03, "N": -1.97, "O": -1.7, "Si": 3.19}}, "notes_on_the_results": {"caution": ["In this cell, as last relaxed in r²SCAN+rVV10 by our DFT code, boron has only two neighbours within 2 Å at 3 of 11 sites. The learned potential's fast quench often leaves such atoms, which a real glass needn't have. In r²SCAN+rVV10, cells with them typically have a harmonic mode at 1,800 to 2,100 cm⁻¹, which cells without them lack."]}, "run_times": ["r²SCAN+rVV10 relaxation, perturbation theory with a field and Allen–Feldman sums in our DFT code (99 atoms): 415 s on 16 vCPUs (AMD EPYC)."]}